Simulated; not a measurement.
{"title": "Cu dissolved in Mo₂C", "series": ["Cu in conducting carbides, between the sites", "Cu in conducting carbides, on a metal's site", "Cu in conducting carbides, on a non-metal's site", "Guests in Mo₂C, between the sites", "Guests in Mo₂C, on the C site", "Guests in Mo₂C, on the Mo site"], "method": "Plane-wave PAW DFT in our DFT code, in a neutral periodic cell of the ideal crystal, of fixed size, at 0 K, with no zero-point energy or spin–orbit coupling. The learned potential PET-OMat-S 1.0 proposed starting structures, and gives none of the values. r²SCAN relaxed them with quicker settings: a 2×2×2 k-mesh, a smearing of 0.2 eV, coarser grids, larger cores for a host's late metals, and plane waves that fade out around 390 eV. r²SCAN's energies are single points at those structures, on a 6×6×5 mesh (interpolated from a coarser one) with that cutoff at 450 eV and a search for lower electronic and magnetic states, and are extrapolated from a smearing of 0.1 eV to none. PBEsol, RPBE and optB86b-vdW gave single points on the coarse mesh, with spin only where r²SCAN has moments and with those structures stretched to each one's own lattice, and take r²SCAN's correction for the mesh.", "definitions": "A solution energy is that of putting one guest atom in the crystal, and is positive where that costs energy. The guest comes from face-centred cubic Cu. A removed host atom goes to a reservoir at either of two limits. Each is where the host meets that pure element (body-centred cubic Mo; diamond) or, if that comes first, where the other element's vacancies cost nothing. Each method has its own limits, which are named as in r²SCAN. These are outer bounds, which ignore antisites, the host's other compounds and any that the guest would form. A relaxation volume is by how much the defect would swell the crystal at a fixed shape (which the bulk modulus also assumes), from the cell's pressure. The strain energy is roughly what that swelling would take off the solution energy, and hasn't been taken off. A route's highest saddle includes the making of any vacancy, and so is its activation energy in equilibrium, along its easiest direction. Routes and sites that aren't listed aren't compared, and may be lower.", "known_errors": "These solution energies haven't been checked against measurements. Interstitials' barriers in compounds haven't been checked against measurements. In compounds, activation energies were on average 51% off the measured ones, and 9 of 10 were too high. That misses our mark for the values. In tests, a final mesh 1.6 times as dense moved 9 solution energies by 0.03 eV on average (0.9% of their size, and 0.06 eV at most). Cells of twice the size moved 15 solution energies by 0.05 eV on average (1.4% of their size, and 0.19 eV at most). VASP in our DFT code's place moved 9 solution energies by 0.01 eV on average (0.3% of their size, and 0.03 eV at most).", "host": {"name": "Mo₂C", "structure": "anti-α-PbO₂ type", "space_group": "Pbcn (60)", "r²SCAN lattice constants, Å": [4.725, 6.052, 5.209], "r²SCAN bulk modulus, GPa": 308, "supercell": "144 sites, at least 12.05 Å from their images", "formation energy, eV per atom": {"r²SCAN": -0.17, "PBEsol": -0.2, "RPBE": -0.18, "optB86b-vdW": -0.19}, "r²SCAN mean Bader charges, e": {"Mo": 0.8, "C": -1.61}, "r²SCAN chemical potentials, in eV from the pure elements'": {"Mo-rich": {"Mo": 0.0, "C": -0.51}, "C-rich": {"Mo": -0.25, "C": 0.0}}}, "sites": {"on the Mo site": {"solution energy, eV": {"against pure Mo": {"r²SCAN": 1.65, "PBEsol": 1.81, "RPBE": 1.68, "optB86b-vdW": 1.74}, "Mo-rich": {"r²SCAN": 1.65, "PBEsol": 1.81, "RPBE": 1.68, "optB86b-vdW": 1.74}, "C-rich": {"r²SCAN": 1.39, "PBEsol": 1.5, "RPBE": 1.4, "optB86b-vdW": 1.46}}, "agreement": "r²SCAN, PBEsol, RPBE and optB86b-vdW put its value against pure Mo from 1.65 to 1.81 eV, a spread of 10% of r²SCAN's value.", "in r²SCAN": {"guest's nearest atoms' distances, Å": {"C": [2.08, 2.1, 2.11]}, "guest's Bader charge, e": 0.32, "guest's Bader volume, Å³": 11.2, "guest's moment, μB": 0.0, "relaxation volume, Å³": -2.1, "those distances in the perfect crystal, Å": {"C": [2.1, 2.1, 2.13]}, "guest's distance from the site, Å": 0.14, "largest move of a host atom, Å": 0.1, "strain energy of the fixed cell, eV": 0.0, "atoms around the guest (x y z from it, Å)": "C 1.00 -1.59 -0.89; C -1.31 1.37 -0.91; C -1.27 -0.12 1.68; Mo 2.28 1.44 0.84; Mo 2.18 -0.10 -1.79; Mo 2.25 -1.65 0.77; Mo -0.11 1.34 2.58; Mo -0.16 2.92 -0.02; Mo -0.12 1.38 -2.61; Mo -2.49 1.38 0.82; Mo -2.47 -1.62 0.84; Mo -0.18 -1.66 2.62; Mo -0.13 -1.66 -2.63; Mo -0.14 -3.11 -0.02; Mo -2.56 -0.02 -1.81"}}, "on the C site": {"solution energy, eV": {"against pure C": {"r²SCAN": 4.53, "PBEsol": 4.7, "RPBE": 4.56, "optB86b-vdW": 4.57}, "Mo-rich": {"r²SCAN": 4.03, "PBEsol": 4.1, "RPBE": 4.01, "optB86b-vdW": 4.01}, "C-rich": {"r²SCAN": 4.53, "PBEsol": 4.7, "RPBE": 4.56, "optB86b-vdW": 4.57}}, "agreement": "r²SCAN, PBEsol, RPBE and optB86b-vdW put its value against pure C from 4.53 to 4.70 eV, a spread of 4% of r²SCAN's value.", "in r²SCAN": {"guest's nearest atoms' distances, Å": {"Mo": [2.3, 2.3, 2.33, 2.33, 2.37, 2.37], "C": [2.98, 2.98]}, "guest's Bader charge, e": -0.86, "guest's Bader volume, Å³": 12.9, "guest's moment, μB": 0.0, "relaxation volume, Å³": 10.8, "those distances in the perfect crystal, Å": {"Mo": [2.1, 2.1, 2.1, 2.1, 2.13, 2.13]}, "guest's distance from the site, Å": 0.13, "largest move of a host atom, Å": 0.31, "strain energy of the fixed cell, eV": 0.06, "atoms around the guest (x y z from it, Å)": "Mo -1.40 1.46 1.11; Mo 1.40 1.46 -1.11; Mo 1.34 -0.07 1.91; Mo -1.33 -0.07 -1.91; Mo -1.16 -1.83 0.97; Mo 1.17 -1.83 -0.97; C 0.00 1.37 2.65; C 0.01 1.37 -2.65"}}, "added, as an interstitial": {"solution energy, eV": {"r²SCAN": 3.86, "PBEsol": 3.87, "RPBE": 3.94, "optB86b-vdW": 3.77}, "agreement": "r²SCAN, PBEsol, RPBE and optB86b-vdW put it from 3.77 to 3.94 eV, a spread of 4% of r²SCAN's value.", "in r²SCAN": {"form": "The guest lies off the sites, 2.07 Å from the nearest.", "guest's nearest atoms' distances, Å": {"C": [2.3, 2.32, 2.94], "Mo": [2.34, 2.34, 2.37, 2.38, 2.38, 2.38]}, "guest's Bader charge, e": -0.37, "guest's Bader volume, Å³": 10.9, "guest's moment, μB": 0.0, "relaxation volume, Å³": 12.1, "atoms around the guest (x y z from it, Å)": "C -2.30 0.07 0.00; C 2.32 0.07 -0.01; Mo -1.32 0.01 -1.94; Mo 1.33 0.01 1.93; Mo -1.30 1.77 0.91; Mo -1.36 -1.67 1.01; Mo 1.31 1.76 -0.92; Mo 1.37 -1.66 -1.01; C 0.01 -2.94 0.00; C -0.02 -1.47 2.62; C 0.03 -1.47 -2.63; C 0.01 3.15 0.00", "strain energy of the fixed cell, eV": 0.08}}}, "compared": {"Mo-rich": {"lowest of these sites": {"r²SCAN": "Mo site", "PBEsol": "Mo site", "RPBE": "Mo site", "optB86b-vdW": "Mo site"}, "each route's highest saddle over the guest on its lowest site, eV": {"as an interstitial": {"r²SCAN": 3.8, "PBEsol": 3.67, "RPBE": 3.75, "optB86b-vdW": 3.57}, "by Mo vacancies": {"r²SCAN": 5.03, "PBEsol": 5.53, "RPBE": 4.93, "optB86b-vdW": 5.26}}, "lowest of these routes": {"r²SCAN": "as an interstitial", "PBEsol": "as an interstitial", "RPBE": "as an interstitial", "optB86b-vdW": "as an interstitial"}}, "C-rich": {"lowest of these sites": {"r²SCAN": "Mo site", "PBEsol": "Mo site", "RPBE": "Mo site", "optB86b-vdW": "Mo site"}, "each route's highest saddle over the guest on its lowest site, eV": {"as an interstitial": {"r²SCAN": 4.05, "PBEsol": 3.97, "RPBE": 4.02, "optB86b-vdW": 3.85}, "by Mo vacancies": {"r²SCAN": 4.78, "PBEsol": 5.23, "RPBE": 4.65, "optB86b-vdW": 4.98}}, "lowest of these routes": {"r²SCAN": "as an interstitial", "PBEsol": "as an interstitial", "RPBE": "as an interstitial", "optB86b-vdW": "as an interstitial"}}}, "run_times": ["r²SCAN relaxation of the perfect supercell, in our DFT code (144 atoms): 133 s on 16 vCPUs (AMD EPYC).", "r²SCAN single points at the full cutoff, on the fine mesh with a search for lower electronic states, and on the coarse mesh, in our DFT code, 6 runs (144 to 145 atoms): 692 to 892 s each on 32 vCPUs (AMD EPYC, Intel Xeon).", "single points in PBEsol, RPBE, optB86b-vdW, in our DFT code, 4 runs (144 to 145 atoms): 291 to 954 s each on 8 vCPUs (AMD EPYC).", "relaxations of a reference crystal or molecule in each functional, in our DFT code, 8 runs (1 to 12 atoms): 5 to 66 s each on 8 vCPUs (AMD EPYC, Intel Xeon).", "a search for single sites' forms with the learned potential PET-OMat-S 1.0, which only proposes structures, 2 runs (144 atoms): 93 to 101 s each on 4 vCPUs (AMD EPYC).", "r²SCAN relaxations of one site, in our DFT code, 2 runs (144 atoms): 182 to 195 s each on 8 vCPUs (AMD EPYC, Intel Xeon).", "a search for forms and paths with the learned potential PET-OMat-S 1.0, which only proposes structures (145 atoms): 1,553 s on 8 vCPUs (AMD EPYC).", "a stretch of the search for the lowest path, which is many r²SCAN relaxations and elastic bands, in our DFT code, 2 runs (145 atoms): 1,963 to 2,796 s each on 16 vCPUs (AMD EPYC).", "single points in HSE06, in our DFT code (145 atoms): 65 s on one H200."]}